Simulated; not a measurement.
{"formula": "MoNiGe", "space_group": "Pnma", "property": "Bader charges", "method": {"name": "r²SCAN, with Bader's analysis of the density", "program": "our DFT code", "known_error": "In our tests on over 100 crystals, our DFT code's and VASP's mean charges of an element differed by 0.01 e in the median, and by about 0.3 e at most, in perchlorates, where our DFT code's match a calculation with all the electrons."}, "notes": ["A Bader charge is not an oxidation state: in a salt it's usually smaller, and in an alloy it also counts how the atoms share the space.", "Our own script averages the atoms' charges, and gives any maximum of the density on a bond between two like atoms of a non-metal or metalloid to those atoms.", "Electrons between the atoms, as in an electride, count as an atom's unless the density has a maximum there."], "structure": {"cell": {"a": 6.164, "b": 3.639, "c": 7.165}, "sites": [["Mo", "4c", 0.0208, 0.25, 0.161], ["Ni", "4c", 0.1577, 0.25, 0.5675], ["Ge", "4c", 0.2849, 0.25, 0.8741]], "relaxed_in": "r²SCAN", "starting_structure": "a calculated one from the Open Quantum Materials Database"}, "values": {"mean_charges_e": {"Mo": 0.64, "Ni": -0.29, "Ge": -0.35}, "mean_basin_volumes_Å3": {"Mo": 14.7, "Ni": 11.6, "Ge": 13.9}}, "ground_state": {"method": "r²SCAN", "program": "our DFT code", "energy_above_hull_meV_per_atom": 43, "magnetic_order": "none"}, "run_times": {"this_property": ["Our DFT code, r²SCAN single point with Bader charges (12 atoms, 540 k-points): 75 s on 4 vCPUs (Intel Xeon)."]}}